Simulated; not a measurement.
{"material": "amorphous SiO₂/largely crystalline HfO₂ with an oxide layer of 50% Ge and 50% Ti", "family": "dipole layers between amorphous silica and largely crystalline hafnia", "design": {"dopant": "Ge", "codopant": "Ti", "share": 50}, "added_cations_1e14_per_cm2": {"Ge": 3.63, "Ti": 3.63}, "method": "Learned potentials made this structure. NEP89 quenched the two films, and PET-MAD relaxed them, and then, with every mass set to 25 u, melted the middle of the stack at 5000 K, held it at 3200 K for 4.5 ps, cooled it to 1400 K in 9 ps and then to 100 K, and relaxed it. r²SCAN at 500 eV (PAW, Γ point, dipole correction) then relaxed it for up to 12 steps, towards 0.12 eV/Å. Atoms tagged 0 stayed where the potentials put them, and those tagged 2 moved as one body. The undoped stacks' and crystalline oxides' values were calculated beforehand in the DFT code, with the same PAW files. A threshold shift is the vacuum step of a blank, which is the same stack with a layer of HfO₂, less this stack's.", "check_against_measurements": "This method missed its check: for six elements, differences between mean shifts were 0.32 V off, where 0.25 was allowed and predicting no change gives 0.44. That supports a large change's direction, and not its size. The other quantities are unchecked. No measured shift was compared for Ge. Measured with Ti alone, in other stacks: about +0.25 V for 1 nm of its oxide (Maeng et al., Applied Physics Letters 96, 082905, 2010).", "limits": "There is no silicon channel, gate metal or fixed charge, and the layer was put at the interface by hand. The potentials have no explicit long-range electrostatics. PET-MAD's energies favour large dipoles more than r²SCAN's do, so it probably exaggerates differences between layers. The slab's free faces can set its gap. The melt's height is fixed by an assumed volume for each oxide, which the added thickness mostly repeats.", "note": "This is one small glass. Its step scatters from glass to glass by 0.6 to 1.2 V, depending on the layer, so only the mean of many is a prediction. A state's shares are as the DFT code divides it among the atoms, and another division would give other shares.", "zero_of_the_shifts": "The blank only adds HfO₂ to HfO₂, which should shift nothing, yet its vacuum step lies 0.26 ± 0.05 V from that of the stack with no layer, for an unknown cause. So the zero of these shifts is unsure by about that much, and those from the blank were mostly more negative than the measured ones. This layer's mean shift is negative from the blank and positive from the stack with no layer, so the calculation doesn't show which way it moves a threshold.", "threshold_shift_of_all_cells_V": {"mean": -0.12, "standard_error": 0.07, "cells": 124, "mean_from_the_stack_with_no_layer": 0.134}, "r2SCAN": {"vacuum_step_hafnia_less_silica_eV": -0.763, "slab_gap_eV": 2.909, "highest_filled_state_shares": {"O": 0.95, "Si": 0.0, "Hf": 0.05, "Ge": 0.0, "Ti": 0.0}, "lowest_empty_state_shares": {"O": 0.21, "Si": 0.01, "Hf": 0.01, "Ge": 0.0, "Ti": 0.77}, "threshold_shift_V": -0.822, "largest_force_left_eV_per_angstrom": 0.086, "dopants": {"Ge": {"effective_coordination_number": 4.12, "oxygen_bond_angstrom": 1.773, "share_of_its_oxygens_on_Si": 0.0, "share_of_its_oxygens_on_Hf": 0.86}, "Ti": {"effective_coordination_number": 4.38, "oxygen_bond_angstrom": 1.872, "share_of_its_oxygens_on_Si": 0.5, "share_of_its_oxygens_on_Hf": 0.56}}, "Si_O_Si_bridges": 42, "oxygens_on_one_Si": 12, "O_O_bonds": 0}, "structure_from_the_learned_potentials": {"cell_angstrom": [10.5, 10.5, 29.0], "elements": "O O Si O O O O Si O O O Si O O O Si O Si Si O O O O O O O Si O Si Si O O O Si O O Si O Si O Si O O O O Si O O Si O Si O O O O Si O O Si O O Si Si O O Si Si O Si Si O O O Hf O Hf O Hf Hf Hf Hf Hf O O O O O Hf O O O O O O O Hf O Hf O Hf O Hf O O Hf O Hf O Hf O O O Hf O O O O Hf O O O O O Hf O Hf Hf O O O Hf O Hf O O O O Hf O Hf O O O O Ge O O Ge Ti O O O O Ti O Ge O Ge O O O Ti O O O Ti O O", "tags": "011101100111100111110100110110010101000001100110000011000111101100001101111222121222221211121211222122211122121111222122121211211211111122222121111111111111111111111111", "positions_angstrom": [[8.967, 6.445, 8.285], [10.292, 10.147, 13.055], [2.312, 2.765, 11.682], [5.013, 6.519, 10.029], [9.405, 0.626, 8.171], [7.668, 3.956, 12.44], [9.196, 4.969, 10.398], [9.169, 3.607, 6.416], [5.308, 5.463, 5.457], [9.01, 2.456, 10.958], [7.846, 9.03, 12.852], [7.546, 7.623, 12.08], [2.071, 8.719, 14.925], [7.286, 8.563, 8.048], [1.901, 3.538, 7.698], [0.817, 0.246, 11.941], [8.227, 0.075, 10.427], [2.044, 4.356, 9.072], [9.554, 10.306, 9.531], [2.827, 9.497, 9.797], [4.008, 9.13, 7.537], [3.631, 4.669, 9.185], [6.119, 5.39, 7.89], [0.86, 5.498, 8.958], [4.676, 10.22, 11.471], [7.807, 1.172, 12.859], [3.455, 10.267, 8.533], [1.453, 9.737, 19.239], [3.321, 9.321, 11.329], [6.698, 5.622, 6.338], [3.082, 10.198, 5.376], [0.344, 0.152, 10.418], [2.336, 0.606, 7.709], [5.746, 0.415, 15.62], [7.866, 4.524, 5.991], [1.174, 1.764, 12.229], [9.377, 0.523, 6.544], [7.292, 7.122, 5.982], [1.704, 3.716, 6.095], [3.676, 7.601, 5.242], [1.979, 0.696, 6.114], [2.103, 9.824, 12.267], [2.092, 5.639, 14.406], [3.804, 6.419, 7.422], [4.608, 0.813, 9.056], [3.356, 4.733, 13.803], [6.296, 1.802, 10.812], [8.884, 2.026, 6.092], [8.414, 7.812, 8.959], [9.402, 3.874, 8.001], [4.685, 5.792, 8.613], [0.396, 0.261, 5.966], [1.668, 3.556, 10.428], [2.146, 1.791, 15.364], [2.661, 4.949, 5.532], [9.754, 5.168, 8.906], [0.123, 4.007, 5.734], [10.254, 4.355, 12.702], [7.798, 1.405, 11.254], [4.112, 5.486, 12.553], [5.971, 7.355, 12.261], [7.172, 8.71, 6.414], [9.078, 3.944, 11.625], [3.672, 2.081, 11.165], [8.358, 9.813, 6.045], [4.127, 9.036, 5.921], [3.829, 6.07, 5.839], [2.122, 2.226, 5.538], [4.661, 6.703, 11.627], [4.85, 1.125, 10.638], [5.762, 9.239, 5.748], [9.706, 8.764, 9.098], [5.814, 8.697, 18.206], [5.154, 8.209, 16.437], [0.328, 4.48, 20.08], [3.854, 9.487, 22.223], [0.352, 5.606, 23.703], [2.101, 1.651, 23.327], [2.238, 6.944, 16.165], [7.35, 4.243, 22.233], [5.603, 5.084, 16.272], [2.102, 6.903, 23.331], [9.092, 5.654, 21.752], [7.354, 8.051, 23.758], [9.09, 0.403, 21.74], [0.352, 8.049, 23.754], [3.48, 7.25, 19.75], [0.352, 4.24, 22.229], [6.986, 9.328, 20.21], [7.366, 0.191, 15.586], [5.186, 9.52, 15.027], [5.605, 8.373, 21.943], [0.298, 7.062, 15.49], [2.101, 5.652, 21.748], [0.54, 7.019, 19.64], [8.829, 7.286, 16.276], [7.349, 2.798, 23.756], [7.351, 9.489, 22.224], [9.098, 3.127, 21.94], [9.402, 5.959, 19.676], [9.101, 8.373, 21.94], [0.351, 9.488, 22.225], [7.346, 0.356, 23.698], [7.684, 6.882, 19.915], [5.922, 7.49, 19.822], [0.042, 1.638, 19.759], [9.098, 1.653, 23.326], [5.6, 3.127, 21.942], [5.595, 3.997, 19.371], [5.603, 5.655, 21.75], [5.722, 5.798, 18.362], [5.067, 1.685, 14.959], [8.967, 10.421, 16.94], [3.989, 4.089, 15.195], [3.853, 0.353, 23.697], [2.103, 3.124, 21.937], [0.352, 2.796, 23.749], [8.597, 2.251, 19.626], [5.599, 0.404, 21.738], [3.852, 8.048, 23.754], [7.609, 4.152, 20.091], [2.102, 8.374, 21.939], [5.022, 3.501, 17.485], [5.603, 6.902, 23.336], [2.717, 1.747, 18.174], [3.793, 2.248, 16.424], [5.6, 1.649, 23.327], [9.155, 5.423, 15.031], [3.776, 4.361, 20.092], [0.344, 0.356, 23.696], [5.918, 0.161, 19.242], [6.837, 7.05, 16.131], [2.038, 5.64, 19.613], [0.33, 0.788, 17.244], [8.864, 3.013, 17.891], [7.986, 0.577, 18.509], [7.349, 5.606, 23.714], [9.101, 6.904, 23.336], [3.849, 2.796, 23.756], [3.852, 4.24, 22.23], [2.099, 0.401, 21.744], [2.064, 5.681, 17.629], [3.852, 5.606, 23.706], [4.121, 9.779, 19.953], [2.936, 8.795, 19.076], [4.202, 6.582, 15.842], [9.591, 1.131, 15.141], [9.037, 4.183, 16.59], [0.209, 5.724, 13.851], [9.344, 9.026, 15.158], [8.298, 6.493, 12.968], [2.614, 3.562, 13.02], [3.479, 7.789, 11.711], [8.494, 10.37, 13.862], [7.396, 4.065, 15.859], [1.303, 0.968, 18.801], [6.338, 2.078, 19.565], [0.504, 1.909, 15.78], [7.884, 7.597, 10.49], [0.116, 3.605, 15.975], [0.434, 7.234, 12.935], [0.545, 8.612, 14.159], [5.177, 0.59, 17.183], [3.174, 8.473, 17.342], [9.163, 5.681, 17.594], [7.58, 4.999, 13.919], [5.96, 5.38, 14.261], [9.041, 8.603, 17.676]]}, "structure_after_r2SCAN": {"cell_angstrom": [10.5, 10.5, 29.0], "elements": "O O Si O O O O Si O O O Si O O O Si O Si Si O O O O O O O Si O Si Si O O O Si O O Si O Si O Si O O O O Si O O Si O Si O O O O Si O O Si O O Si Si O O Si Si O Si Si O O O Hf O Hf O Hf Hf Hf Hf Hf O O O O O Hf O O O O O O O Hf O Hf O Hf O Hf O O Hf O Hf O Hf O O O Hf O O O O Hf O O O O O Hf O Hf Hf O O O Hf O Hf O O O O Hf O Hf O O O O Ge O O Ge Ti O O O O Ti O Ge O Ge O O O Ti O O O Ti O O", "tags": "011101100111100111110100110110010101000001100110000011000111101100001101111222121222221211121211222122211122121111222122121211211211111122222121111111111111111111111111", "positions_angstrom": [[8.967, 6.445, 8.285], [10.311, 10.104, 12.906], [2.364, 2.78, 11.689], [5.042, 6.557, 9.991], [9.405, 0.626, 8.171], [7.727, 3.981, 12.41], [9.21, 4.996, 10.397], [9.169, 3.607, 6.416], [5.308, 5.463, 5.457], [9.056, 2.48, 10.913], [7.825, 9.106, 12.829], [7.525, 7.702, 12.056], [2.172, 8.814, 14.806], [7.286, 8.563, 8.048], [1.901, 3.538, 7.698], [0.867, 0.259, 11.873], [8.294, 0.083, 10.454], [2.043, 4.358, 9.073], [9.593, 10.309, 9.524], [2.84, 9.474, 9.782], [4.008, 9.13, 7.537], [3.629, 4.684, 9.195], [6.119, 5.39, 7.89], [0.86, 5.498, 8.958], [4.693, 10.199, 11.45], [7.908, 1.244, 12.856], [3.455, 10.267, 8.533], [1.687, 9.9, 19.149], [3.346, 9.293, 11.306], [6.698, 5.622, 6.338], [3.082, 10.198, 5.376], [0.419, 0.209, 10.34], [2.336, 0.606, 7.709], [5.958, 0.544, 15.552], [7.866, 4.524, 5.991], [1.246, 1.755, 12.244], [9.377, 0.523, 6.544], [7.292, 7.122, 5.982], [1.704, 3.716, 6.095], [3.676, 7.601, 5.242], [1.979, 0.696, 6.114], [2.123, 9.806, 12.226], [2.321, 5.752, 14.351], [3.804, 6.419, 7.422], [4.608, 0.813, 9.056], [3.502, 4.762, 13.747], [6.337, 1.772, 10.806], [8.884, 2.026, 6.092], [8.414, 7.812, 8.959], [9.402, 3.874, 8.001], [4.685, 5.792, 8.613], [0.396, 0.261, 5.966], [1.696, 3.535, 10.422], [2.372, 1.859, 15.286], [2.661, 4.949, 5.532], [9.754, 5.168, 8.906], [0.123, 4.007, 5.734], [10.325, 4.35, 12.671], [7.854, 1.43, 11.248], [4.243, 5.438, 12.452], [5.948, 7.457, 12.235], [7.172, 8.71, 6.414], [9.138, 3.954, 11.611], [3.731, 2.096, 11.192], [8.358, 9.813, 6.045], [4.127, 9.036, 5.921], [3.829, 6.07, 5.839], [2.122, 2.226, 5.538], [4.698, 6.721, 11.583], [4.881, 1.114, 10.638], [5.762, 9.239, 5.748], [9.715, 8.76, 9.11], [6.051, 8.852, 18.099], [5.38, 8.325, 16.35], [0.583, 4.681, 19.961], [4.116, 9.717, 22.094], [0.615, 5.836, 23.574], [2.363, 1.881, 23.197], [2.443, 7.08, 16.086], [7.612, 4.473, 22.104], [5.778, 5.203, 16.201], [2.365, 7.133, 23.202], [9.354, 5.884, 21.622], [7.616, 8.281, 23.628], [9.352, 0.633, 21.611], [0.614, 8.279, 23.624], [3.73, 7.422, 19.629], [0.614, 4.47, 22.099], [7.242, 9.516, 20.09], [7.571, 0.252, 15.555], [5.372, 9.657, 14.961], [5.867, 8.603, 21.813], [0.496, 7.089, 15.42], [2.363, 5.882, 21.618], [0.807, 7.207, 19.471], [9.024, 7.359, 16.182], [7.612, 3.028, 23.626], [7.614, 9.719, 22.094], [9.361, 3.357, 21.81], [9.665, 6.151, 19.54], [9.363, 8.603, 21.81], [0.613, 9.718, 22.095], [7.609, 0.586, 23.568], [7.937, 7.063, 19.792], [6.177, 7.66, 19.728], [0.301, 1.833, 19.669], [9.36, 1.883, 23.196], [5.862, 3.357, 21.812], [5.846, 4.157, 19.275], [5.866, 5.885, 21.62], [5.958, 5.95, 18.271], [5.317, 1.824, 14.879], [9.209, 10.505, 16.876], [4.143, 4.158, 15.137], [4.116, 0.583, 23.567], [2.366, 3.354, 21.807], [0.614, 3.026, 23.619], [8.85, 2.414, 19.52], [5.861, 0.634, 21.608], [4.115, 8.278, 23.624], [7.881, 4.33, 19.954], [2.364, 8.604, 21.81], [5.214, 3.637, 17.422], [5.866, 7.132, 23.207], [2.946, 1.916, 18.094], [4.009, 2.364, 16.34], [5.862, 1.879, 23.197], [9.317, 5.511, 14.919], [4.031, 4.56, 19.98], [0.606, 0.586, 23.567], [6.167, 0.334, 19.134], [7.033, 7.144, 16.026], [2.296, 5.808, 19.49], [0.561, 0.906, 17.166], [9.143, 3.102, 17.758], [8.261, 0.712, 18.418], [7.611, 5.836, 23.584], [9.363, 7.134, 23.206], [4.111, 3.026, 23.626], [4.114, 4.47, 22.101], [2.361, 0.631, 21.614], [2.305, 5.779, 17.51], [4.114, 5.836, 23.576], [4.36, 9.967, 19.829], [3.17, 8.963, 18.974], [4.4, 6.709, 15.769], [9.83, 1.133, 15.037], [9.242, 4.276, 16.469], [0.434, 5.669, 13.836], [9.492, 9.041, 15.035], [8.303, 6.579, 12.898], [2.635, 3.637, 13.005], [3.469, 7.756, 11.688], [8.598, 10.398, 13.807], [7.569, 4.183, 15.81], [1.54, 1.13, 18.718], [6.617, 2.247, 19.44], [0.718, 1.972, 15.663], [7.855, 7.638, 10.47], [0.287, 3.68, 15.748], [0.538, 7.153, 12.875], [0.658, 8.605, 14.031], [5.397, 0.747, 17.109], [3.378, 8.629, 17.232], [9.404, 5.765, 17.487], [7.706, 5.083, 13.849], [6.075, 5.436, 14.192], [9.284, 8.679, 17.576]]}, "run_times": ["melt and quench of 2 cells with the learned potential PET-MAD, 64 runs (168 atoms): 2,103 to 5,665 s each on 4 vCPUs (AMD EPYC, Intel Xeon).", "r²SCAN relaxation, 126 runs (168 atoms): 106 to 608 s each on 16 vCPUs (AMD EPYC, Intel Xeon).", "HSE06 single point, 4 runs (168 atoms): 455 to 755 s each on 16 vCPUs (AMD EPYC)."]}